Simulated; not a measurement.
{"formula": "LuRhZn4", "space_group": "F-43m", "property": "electric field gradients and quadrupole couplings", "method": {"name": "r²SCAN", "program": "dft", "known_error": "In our tests on 74 crystals, 83 quadrupole couplings of various elements lay typically 10% from the measured ones, and within 25% four times in five, though small ones can be far off."}, "notes": ["The gradients are for atoms at rest. Vzz is the tensor's principal value of largest size. A coupling is the size of eQVzz/h, for the isotope's tabulated quadrupole moment Q (Stone, IAEA, INDC(NDS)-0833, 2021).", "Spin–orbit coupling is left out, which can move the gradients at and beside Lu. In our tests it moved some heavy elements' by next to nothing, and Bi's in Bi₂Se₃ by over half.", "The remaining notes are on the crystal's structure and ground state.", "In an intermetallic compound, boride, carbide or silicide of a transition metal, the gap in r²SCAN can be too wide as well as too narrow."], "structure": {"cell": {"a": 7.101}, "sites": [["Lu", "4a", 0, 0, 0], ["Rh", "4c", 0.25, 0.25, 0.25], ["Zn", "16e", 0.6239, 0.6239, 0.6239]], "relaxed_in": "r²SCAN", "starting_structure": "a calculated one from the Alexandria database"}, "values": {"sites": {"Lu": {"Vzz_1e21_V_per_m2": 0.0}, "Rh": {"Vzz_1e21_V_per_m2": 0.0}, "Zn": {"Vzz_1e21_V_per_m2": -1.12, "asymmetry": 0.0, "Vzz_axis": "along ⟨111⟩", "isotope": "67Zn", "quadrupole_coupling_size_MHz": 3.3, "highest_NQR_line_MHz": 0.989}}}, "ground_state": {"method": "r²SCAN", "program": "dft", "energy_above_hull_meV_per_atom": 0, "magnetic_order": "none"}, "notes_on_the_results": {"notes": ["Among the atoms of Zn, Vzz lies along 4 different directions."]}, "run_times": {"this_property": ["r²SCAN single point with electric field gradients (6 atoms, 432 k-points): 10 s on 4 vCPUs (Intel Xeon)."]}}